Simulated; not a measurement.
{"formula": "CaZnOS", "space_group": "P6_3mc", "property": "relaxed structure and ground state", "method": {"name": "optB88-vdW", "program": "VASP 6.6.1", "in_general": "The crystal is relaxed with density functional theory in VASP, a plane-wave PAW code, using optB88-vdW, a nonlocal van der Waals functional, with spin. DFT starts from a learned potential's guess (PET-MAD or PET-OMat) where that lies near the starting structure, and from the starting structure too where the guess goes far. A few collinear magnetic orders are tried wherever a moment survives, and the relaxation keeps the starting symmetry unless such an order lowers it. All this is at 0 K, for perfectly ordered crystals, without zero-point energy, spin–orbit coupling or a Hubbard U. VASP gives the energies, forces and stresses, and our own optimiser moves the atoms and the cell, with the stress corrected for the finite cutoff."}, "values": {"volume_Å3_per_atom": 17.42, "density_g_per_cm3": 3.66, "formation_energy_eV_per_atom": -2.075, "band_gap_eV": 2.74, "least_direct_gap_eV": 2.74, "magnetic_order": "none"}, "structure": {"cell": {"a": 3.757, "c": 11.399}, "sites": [["Ca", "2b", "1/3", "2/3", 0], ["Zn", "2a", 0, 0, 0.2294], ["O", "2a", 0, 0, 0.0613], ["S", "2b", "1/3", "2/3", 0.3135]], "relaxed_in": "optB88-vdW", "starting_structure": "a calculated one from the Materials Project", "before_relaxation": {"space_group": "P6_3mc", "cell": {"a": 3.779, "c": 11.515}, "sites": [["Ca", "2b", "1/3", "2/3", 0], ["Zn", "2a", 0, 0, 0.2287], ["O", "2a", 0, 0, 0.0609], ["S", "2b", "1/3", "2/3", 0.3107]]}}, "notes_on_the_results": {"notes": ["Relaxed CaZnOS: space group P6_3mc, 8 atoms in the primitive cell, 17.42 Å³ per atom, 3.66 g/cm³", "Neighbours: Ca has 3 O at 2.28 Å and 3 S at 3.04 Å [CaO₃S₃ octahedron, angles 76 to 111°; 1 more S at 3.57 Å]. Zn has 1 O at 1.92 Å and 3 S at 2.37 Å [ZnOS₃ tetrahedron, angles 105 to 114°]. O has 1 Zn at 1.92 Å and 3 Ca at 2.28 Å. S has 3 Zn at 2.37 Å and 3 Ca at 3.04 Å. The shortest Ca–Zn distance is 3.40 Å, Ca–Ca 3.76 Å and Zn–Zn 3.76 Å.", "Formation energy: −2.075 eV per atom, from fcc Ca (space group Fm-3m), hcp Zn (space group P6_3/mmc), O₂ molecules and orthorhombic S₈ (space group Fddd).", "Magnetism: no moments survive from a start with parallel spins.", "Band gap (optB88-vdW): 2.74 eV, direct, at Γ."]}, "run_times": {"this_calculation": ["VASP, optB88-vdW single point, 2 runs (8 atoms): 45 s (192 k-points) and 1.9 min (50 k-points, spin-polarised, light settings) on 16 vCPUs (AMD EPYC).", "The learned potential PET-OMat, finite-difference Hessian to precondition DFT's relaxation (8 atoms): 8 s on 4 vCPUs (Intel Xeon).", "VASP, optB88-vdW relaxation (8 atoms, 50 k-points, 3 steps): 71 s on 16 vCPUs (AMD EPYC).", "VASP, optB88-vdW single point with band energies (8 atoms, 72 k-points, bands at 66 k-points): 61 s on 16 vCPUs (AMD EPYC).", "Together these used 77 vCPU-minutes."]}}